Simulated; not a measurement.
{"material": "Sc on 3C-SiC(001)", "family": "contacts to silicon carbide", "design": {"semiconductor": "3C-SiC", "face": "(001)", "contact": "Sc"}, "name": "Sc on 3C-SiC(001)", "semiconductor": "3C-SiC", "semiconductor_face": "(001)", "contact": "Sc", "contact_structure": "hcp", "contact_space_group": "P6_3/mmc", "spin": "none, so any magnetic order is left out", "terminating_element": null, "segregated_element": null, "method": "Periodic cells of alternating semiconductor and contact, each with two interfaces and its own orientation of the contact, which takes the strain. The learned potential PET-MAD chose each cell's endings and arrangement. Our DFT code then relaxed all but the semiconductor's middle in r²SCAN (PAW, 480 eV). A barrier joins r²SCAN's Fermi level to the bulk's HSE06 band edges through the electrostatic potential in that middle, with spin–orbit coupling in the valence edge. It and the interface energy are means of the cell's two interfaces. The interface energy is against the bulk semiconductor and the strained contact, whose strain energy is the learned potential's, at the chemical potentials given, which are in the middle of any range that is left free, and against the pure element for any added atoms. That with no reservoir has each cell at the potentials that favour it least, of those that the two crystals allow. A relaxation has settled once its forces are under 0.12 eV/Å and the next step promises under 0.03 eV, or once they are under 0.35 eV/Å and two steps have gained under 0.03 eV.", "check_against_measurements": {"summary": "This method failed its comparison with measurements on such contacts. Against 8 published barriers of cleanly laid or reacted contacts on bare 6H-SiC, it was 0.39 eV off (root mean square), and 0.18 eV too high on average. Seven more, on oxygen-covered 3C-SiC, were 0.71 eV too low. Over all 15, the difference between two contacts was 0.51 eV off, which is worse than the 0.41 eV of predicting none, and had the right sign in only 12 of 23 pairs that differ by 0.2 eV or more. Most compounds, and interface energies, are unchecked. The calculated gaps are 0.11 to 0.14 eV under the measured ones in Hara's thesis (Kyoto University). So these values are this method's, and aren't known to be a real contact's.", "properties": {}}, "notes": ["every interface is clean and at 0 K; the search lets the outer 3 to 4 Å of each crystal mix, which for a reactive metal can take up most or all of the contact, as that may be only 11 Å thick", "the search is short and can miss the lowest arrangement, and the barriers have no image lowering or band bending", "the k-mesh is shifted to leave out the zone's centre, so states at a band's very edge aren't sampled; a negative barrier means that the Fermi level lies in the band, and its size is rough", "VASP supplied the band edges' small steps from the k-mesh to the true extrema, and the spin–orbit shift"], "caution": "Some of these results are doubtful; see the notes after them.", "electron_barrier_eV": 0.19, "hole_barrier_eV": 2.04, "hse06_band_gap_eV": 2.22, "interface_energy_J_per_m2": 0.15, "interface_energy_with_no_reservoir_J_per_m2": 0.43, "values_are": "means over the cells", "cells_without_a_result": 0, "barrier_standard_error_eV": 0.19, "barrier_standard_error_is": "from the 0.27 eV by which such a contact's cells usually scatter", "chemical_potentials_against_the_elements_eV": {"Si": -0.36, "C": -0.36, "Sc": 0.0}, "cells": [{"contact_face": "(10-11)", "contact_strains_percent": [0.8, -4.8], "area_angstrom2": 56.9, "formula": "C61Sc36Si56", "electron_barrier_eV": 0.19, "hole_barrier_eV": 2.03, "interface_energy_J_per_m2": 0.07, "rough_electron_barriers_at_the_semiconductors_upper_and_lower_faces_from_the_field_in_its_middle_eV": [0.12, 0.26], "k_mesh": [6, 4, 1], "largest_force_eV_per_angstrom": 0.051, "relaxation_settled": true, "thickest_mixed_layer_angstrom": 2.0, "contact_atoms": 36, "contact_atoms_over_3.6_angstrom_from_the_semiconductors": 17, "structure_from_the_learned_potential": {"lattice_angstrom": [[-6.157, 0.0, 0.0], [-3.079, -9.236, 0.0], [0.153, -0.967, 35.681]], "species": ["Sc", "Sc", "Sc", "Sc", "Sc", "Sc", "C", "Sc", "Sc", "Sc", "Sc", "Sc", "Sc", "C", "C", "C", "C", "C", "C", "Si", "Si", "Si", "Si", "Si", "Si", "C", "C", "C", "C", "C", "C", "Si", "Si", "Si", "Si", "Si", "Si", "C", "C", "C", "C", "C", "C", "Si", "Si", "Si", "Si", "Si", "Si", "C", "C", "C", "C", "C", "C", "Si", "Si", "Si", "Si", "Si", "Si", "C", "C", "C", "C", "C", "C", "Si", "Si", "Si", "Si", "Si", "Si", "C", "C", "C", "C", "C", "C", "Si", "Si", "Si", "Si", "Si", "Si", "C", "C", "C", "C", "C", "C", "Si", "Si", "Si", "Si", "Si", "Si", "C", "C", "C", "C", "C", "C", "Si", "Si", "Si", "Si", "Si", "Si", "C", "C", "C", "C", "C", "C", "Si", "Si", "Si", "Si", "Si", "Si", "C", "C", "C", "C", "C", "C", "Sc", "Sc", "Sc", "Sc", "Sc", "Sc", "Si", "Si", "Sc", "Sc", "Sc", "Sc", "Sc", "Sc", "Sc", "Sc", "Sc", "Sc", "Sc", "Sc", "Sc", "Sc", "Sc", "Sc", "Sc", "Sc"], "cartesian_positions_angstrom": [[-6.098, -6.562, -13.585], [-7.25, -3.507, -13.533], [-1.94, -0.394, -13.469], [-3.039, -5.942, -13.394], [-8.126, -8.956, -13.241], [-4.24, -2.924, -12.962], [-4.507, -3.066, -10.814], [-5.979, -4.724, -10.51], [-6.112, -1.515, -10.488], [-3.595, -7.68, -10.486], [-6.67, -7.701, -10.455], [-2.959, -1.473, -10.436], [-2.836, -4.63, -10.446], [-1.481, -3.067, -9.395], [-4.671, -0.043, -9.36], [-4.558, -3.08, -9.348], [-1.582, 0.003, -9.341], [-4.644, -6.112, -9.334], [-7.717, -6.143, -9.321], [-6.189, -3.08, -8.187], [-3.094, -9.23, -8.185], [-6.168, -9.229, -8.173], [-2.99, -3.079, -8.172], [-6.164, -6.15, -8.169], [-3.078, -6.156, -8.172], [-6.164, -1.541, -7.086], [-3.082, -1.541, -7.084], [-6.152, -7.694, -7.08], [-3.072, -7.696, -7.081], [-6.163, -4.607, -7.078], [-3.081, -4.611, -7.076], [-4.623, -1.542, -5.993], [-4.613, -7.695, -5.99], [-4.62, -4.609, -5.987], [-7.694, -7.696, -5.988], [-1.54, -1.538, -5.987], [-7.697, -4.614, -5.982], [-1.542, -3.075, -4.901], [-1.538, 0.002, -4.904], [-4.62, -3.075, -4.902], [-4.617, -0.002, -4.907], [-7.696, -6.156, -4.903], [-4.618, -6.154, -4.907], [-6.157, -6.157, -3.81], [-6.157, -3.079, -3.81], [-3.079, -6.157, -3.81], [-3.079, -3.079, -3.81], [-3.079, 0.0, -3.81], [0.0, 0.0, -3.81], [-6.157, -4.618, -2.721], [-6.157, -1.539, -2.721], [-3.079, -4.618, -2.721], [-3.079, -1.539, -2.721], [-6.157, -7.696, -2.721], [-3.079, -7.696, -2.721], [-4.618, -7.696, -1.633], [-4.618, -4.618, -1.633], [-7.696, -7.696, -1.633], [-1.539, -4.618, -1.633], [-1.539, -1.539, -1.633], [-4.618, -1.539, -1.633], [-4.618, -6.157, -0.544], [-4.618, -3.079, -0.544], [-7.696, -6.157, -0.544], [-1.539, -3.079, -0.544], [-1.539, 0.0, -0.544], [-4.618, 0.0, -0.544], [-3.079, -9.236, 0.544], [-3.079, -6.157, 0.544], [-6.157, -9.236, 0.544], [-6.157, -6.157, 0.544], [-6.157, -3.079, 0.544], [-3.079, -3.079, 0.544], [-3.079, -7.696, 1.633], [-3.079, -4.618, 1.633], [-6.157, -7.696, 1.633], [-6.157, -4.618, 1.633], [-6.157, -1.539, 1.633], [-3.079, -1.539, 1.633], [-4.618, -1.539, 2.721], [-7.696, -7.696, 2.721], [-1.539, -1.539, 2.721], [-4.618, -7.696, 2.721], [-4.618, -4.618, 2.721], [-1.539, -4.618, 2.721], [-7.696, -9.236, 3.81], [-7.696, -6.157, 3.81], [-4.618, -9.236, 3.81], [-4.618, -6.157, 3.81], [-4.618, -3.079, 3.81], [-1.539, -3.079, 3.81], [-3.079, -3.081, 4.896], [-6.157, -9.24, 4.891], [-6.156, -3.076, 4.895], [-3.078, -9.237, 4.895], [-3.078, -6.16, 4.897], [-6.157, -6.159, 4.892], [-6.159, -7.702, 5.985], [-6.156, -4.619, 5.986], [-3.078, -1.54, 5.988], [-6.155, -1.534, 5.993], [-3.079, -4.624, 5.995], [-3.079, -7.701, 5.998], [-7.69, -4.614, 7.068], [-1.541, -1.542, 7.071], [-4.628, -7.708, 7.07], [-7.689, -7.711, 7.073], [-4.622, -4.614, 7.074], [-4.613, -1.545, 7.077], [-1.525, -3.076, 8.155], [-7.687, -6.168, 8.163], [-4.611, -3.079, 8.166], [-4.638, -6.169, 8.168], [-4.635, -9.237, 8.176], [-4.607, -0.005, 8.186], [-3.082, -6.172, 9.21], [-3.09, -9.23, 9.24], [-3.055, -3.087, 9.249], [-6.15, -3.073, 9.263], [-6.168, -6.133, 9.262], [-3.075, -0.039, 9.301], [-3.082, -4.608, 10.377], [-3.084, -7.702, 10.415], [-6.162, -1.557, 10.437], [-6.168, -4.598, 10.461], [-3.078, -1.568, 10.476], [-6.167, -7.717, 10.58], [-4.608, -6.082, 11.394], [-7.786, -6.114, 11.422], [-4.712, -0.05, 11.472], [-4.485, -3.054, 11.517], [-1.512, -0.1, 11.522], [-1.419, -3.112, 11.585], [-6.157, -7.683, 12.794], [-3.108, -4.933, 13.372], [-4.145, -7.191, 14.436], [-6.183, -0.988, 14.53], [-5.228, -3.923, 14.582], [-7.31, -6.312, 14.798], [-3.203, -0.222, 14.772], [-2.153, -3.092, 14.931], [-8.525, -8.286, 17.012], [-3.389, -5.188, 16.919], [-4.43, -2.118, 17.094], [-5.519, -7.489, 17.316], [-6.54, -4.398, 17.402], [-1.409, -1.31, 17.402], [-3.639, -0.217, 19.599], [-7.748, -6.383, 19.536], [-2.636, -3.304, 19.632], [-3.718, -8.7, 19.927], [-4.74, -5.605, 19.922], [-5.781, -2.534, 20.001]]}, "structure_relaxed_in_r2scan": {"lattice_angstrom": [[-6.157, 0.0, 0.0], [-3.079, -9.236, 0.0], [0.087, -0.939, 35.709]], "species": ["Sc", "Sc", "Sc", "Sc", "Sc", "Sc", "C", "Sc", "Sc", "Sc", "Sc", "Sc", "Sc", "C", "C", "C", "C", "C", "C", "Si", "Si", "Si", "Si", "Si", "Si", "C", "C", "C", "C", "C", "C", "Si", "Si", "Si", "Si", "Si", "Si", "C", "C", "C", "C", "C", "C", "Si", "Si", "Si", "Si", "Si", "Si", "C", "C", "C", "C", "C", "C", "Si", "Si", "Si", "Si", "Si", "Si", "C", "C", "C", "C", "C", "C", "Si", "Si", "Si", "Si", "Si", "Si", "C", "C", "C", "C", "C", "C", "Si", "Si", "Si", "Si", "Si", "Si", "C", "C", "C", "C", "C", "C", "Si", "Si", "Si", "Si", "Si", "Si", "C", "C", "C", "C", "C", "C", "Si", "Si", "Si", "Si", "Si", "Si", "C", "C", "C", "C", "C", "C", "Si", "Si", "Si", "Si", "Si", "Si", "C", "C", "C", "C", "C", "C", "Sc", "Sc", "Sc", "Sc", "Sc", "Sc", "Si", "Si", "Sc", "Sc", "Sc", "Sc", "Sc", "Sc", "Sc", "Sc", "Sc", "Sc", "Sc", "Sc", "Sc", "Sc", "Sc", "Sc", "Sc", "Sc"], "cartesian_positions_angstrom": [[-5.911, -6.607, -13.516], [-7.171, -3.492, -13.57], [-1.844, -0.412, -13.48], [-2.825, -6.031, -13.388], [-8.029, -9.067, -13.279], [-4.17, -2.998, -12.939], [-4.488, -3.071, -10.832], [-5.919, -4.771, -10.509], [-6.062, -1.516, -10.461], [-3.825, -7.698, -10.641], [-6.871, -7.7, -10.502], [-2.911, -1.466, -10.455], [-2.804, -4.645, -10.455], [-1.499, -3.06, -9.384], [-4.659, -0.066, -9.326], [-4.569, -3.091, -9.358], [-1.574, -0.009, -9.325], [-4.635, -6.112, -9.317], [-7.707, -6.111, -9.297], [-6.196, -3.084, -8.192], [-3.094, -9.218, -8.187], [-6.167, -9.233, -8.173], [-3.008, -3.083, -8.174], [-6.156, -6.158, -8.164], [-3.082, -6.168, -8.182], [-6.166, -1.541, -7.086], [-3.084, -1.544, -7.077], [-6.15, -7.699, -7.077], [-3.072, -7.696, -7.077], [-6.161, -4.611, -7.076], [-3.083, -4.618, -7.075], [-4.625, -1.544, -5.995], [-4.612, -7.697, -5.99], [-4.619, -4.611, -5.99], [-7.694, -7.698, -5.99], [-1.541, -1.54, -5.988], [-7.7, -4.617, -5.986], [-1.542, -3.078, -4.898], [-1.538, 0.0, -4.9], [-4.622, -3.077, -4.898], [-4.617, -0.002, -4.903], [-7.695, -6.158, -4.901], [-4.618, -6.156, -4.903], [-6.157, -6.157, -3.81], [-6.157, -3.079, -3.81], [-3.079, -6.157, -3.81], [-3.079, -3.079, -3.81], [-3.079, 0.0, -3.81], [0.0, 0.0, -3.81], [-6.157, -4.618, -2.721], [-6.157, -1.539, -2.721], [-3.079, -4.618, -2.721], [-3.079, -1.539, -2.721], [-6.157, -7.696, -2.721], [-3.079, -7.696, -2.721], [-4.618, -7.696, -1.633], [-4.618, -4.618, -1.633], [-7.696, -7.696, -1.633], [-1.539, -4.618, -1.633], [-1.539, -1.539, -1.633], [-4.618, -1.539, -1.633], [-4.618, -6.157, -0.544], [-4.618, -3.079, -0.544], [-7.696, -6.157, -0.544], [-1.539, -3.079, -0.544], [-1.539, 0.0, -0.544], [-4.618, 0.0, -0.544], [-3.079, -9.236, 0.544], [-3.079, -6.157, 0.544], [-6.157, -9.236, 0.544], [-6.157, -6.157, 0.544], [-6.157, -3.079, 0.544], [-3.079, -3.079, 0.544], [-3.079, -7.696, 1.633], [-3.079, -4.618, 1.633], [-6.157, -7.696, 1.633], [-6.157, -4.618, 1.633], [-6.157, -1.539, 1.633], [-3.079, -1.539, 1.633], [-4.618, -1.539, 2.721], [-7.696, -7.696, 2.721], [-1.539, -1.539, 2.721], [-4.618, -7.696, 2.721], [-4.618, -4.618, 2.721], [-1.539, -4.618, 2.721], [-7.696, -9.236, 3.81], [-7.696, -6.157, 3.81], [-4.618, -9.236, 3.81], [-4.618, -6.157, 3.81], [-4.618, -3.079, 3.81], [-1.539, -3.079, 3.81], [-3.078, -3.075, 4.9], [-6.156, -9.237, 4.9], [-6.156, -3.076, 4.899], [-3.078, -9.236, 4.899], [-3.078, -6.154, 4.902], [-6.156, -6.156, 4.902], [-6.153, -7.698, 5.992], [-6.152, -4.613, 5.993], [-3.075, -1.538, 5.995], [-6.154, -1.537, 5.989], [-3.075, -4.611, 5.994], [-3.077, -7.696, 5.992], [-7.691, -4.601, 7.079], [-1.532, -1.537, 7.084], [-4.614, -7.7, 7.084], [-7.693, -7.703, 7.077], [-4.613, -4.604, 7.084], [-4.617, -1.538, 7.083], [-1.516, -3.067, 8.176], [-7.691, -6.152, 8.149], [-4.602, -3.068, 8.178], [-4.613, -6.152, 8.162], [-4.62, -9.238, 8.178], [-4.626, -0.003, 8.17], [-3.062, -6.144, 9.238], [-3.083, -9.229, 9.278], [-3.052, -3.069, 9.276], [-6.132, -3.073, 9.289], [-6.163, -6.16, 9.239], [-3.09, 0.004, 9.272], [-3.078, -4.607, 10.396], [-3.056, -7.691, 10.446], [-6.149, -1.532, 10.482], [-6.165, -4.61, 10.45], [-3.076, -1.531, 10.468], [-6.148, -7.692, 10.391], [-4.624, -6.143, 11.4], [-7.705, -6.135, 11.484], [-4.792, 0.012, 11.564], [-4.329, -3.073, 11.614], [-1.715, -0.004, 11.569], [-1.265, -3.07, 11.608], [-6.078, -7.364, 13.301], [-3.11, -5.124, 13.434], [-3.698, -7.695, 14.266], [-6.149, -1.421, 14.472], [-5.469, -4.46, 14.43], [-7.54, -6.345, 15.207], [-3.325, -0.234, 14.826], [-2.356, -3.139, 14.881], [-8.567, -8.409, 17.138], [-3.54, -5.192, 16.979], [-4.475, -2.183, 17.119], [-5.448, -7.484, 17.227], [-6.671, -4.348, 17.416], [-1.496, -1.333, 17.399], [-3.622, -0.164, 19.604], [-7.717, -6.378, 19.509], [-2.73, -3.274, 19.722], [-3.742, -8.701, 19.942], [-4.735, -5.63, 19.953], [-5.823, -2.531, 19.942]]}}, {"contact_face": "(10-11)", "contact_strains_percent": [0.8, -4.8], "area_angstrom2": 75.8, "formula": "C96Sc48Si88", "electron_barrier_eV": 0.18, "hole_barrier_eV": 2.04, "interface_energy_J_per_m2": 0.24, "rough_electron_barriers_at_the_semiconductors_upper_and_lower_faces_from_the_field_in_its_middle_eV": [0.06, 0.3], "k_mesh": [4, 2, 1], "largest_force_eV_per_angstrom": 0.106, "relaxation_settled": true, "thickest_mixed_layer_angstrom": 2.7, "contact_atoms": 48, "contact_atoms_over_3.6_angstrom_from_the_semiconductors": 26, "structure_from_the_learned_potential": {"lattice_angstrom": [[-6.157, 0.0, 0.0], [-3.079, -12.314, 0.0], [-0.648, 4.031, 39.652]], "species": ["Sc", "Sc", "Sc", "Sc", "Sc", "Sc", "Sc", "Sc", "C", "Sc", "Sc", "Sc", "Sc", "Sc", "Sc", "Sc", "Sc", "C", "C", "C", "C", "C", "C", "Si", "Si", "Si", "Si", "Si", "Si", "Si", "Si", "C", "C", "C", "C", "C", "C", "C", "C", "Si", "Si", "Si", "Si", "Si", "Si", "Si", "Si", "C", "C", "C", "C", "C", "C", "C", "C", "Si", "Si", "Si", "Si", "Si", "Si", "Si", "Si", "C", "C", "C", "C", "C", "C", "C", "C", "Si", "Si", "Si", "Si", "Si", "Si", "Si", "Si", "C", "C", "C", "C", "C", "C", "C", "C", "Si", "Si", "Si", "Si", "Si", "Si", "Si", "Si", "C", "C", "C", "C", "C", "C", "C", "C", "Si", "Si", "Si", "Si", "Si", "Si", "Si", "Si", "C", "C", "C", "C", "C", "C", "C", "C", "Si", "Si", "Si", "Si", "Si", "Si", "Si", "Si", "C", "C", "C", "C", "C", "C", "C", "C", "Si", "Si", "Si", "Si", "Si", "Si", "Si", "Si", "C", "C", "C", "C", "C", "C", "C", "C", "Si", "Si", "Si", "Si", "Si", "Si", "Si", "Si", "C", "C", "C", "C", "C", "C", "C", "C", "Si", "Si", "Si", "Si", "Si", "Si", "Si", "Si", "C", "C", "C", "C", "C", "C", "C", "C", "Si", "Si", "Si", "Si", "Si", "Si", "Si", "Si", "C", "C", "C", "C", "C", "C", "C", "C", "Sc", "Sc", "Sc", "Sc", "Sc", "Sc", "Sc", "Sc", "C", "Sc", "Sc", "Sc", "Sc", "Sc", "Sc", "Sc", "Sc", "Sc", "Sc", "Sc", "Sc", "Sc", "Sc", "Sc", "Sc", "Sc", "Sc", "Sc", "Sc", "Sc", "Sc", "Sc", "Sc"], "cartesian_positions_angstrom": [[-8.776, -11.011, -15.569], [-4.104, -4.863, -15.572], [-3.244, -7.917, -15.451], [-4.96, -1.792, -15.48], [-7.222, -4.181, -15.315], [-1.965, -1.117, -15.293], [-5.77, -10.312, -15.285], [-6.307, -7.244, -15.206], [-6.909, -12.2, -15.041], [-7.584, -12.178, -12.866], [-3.108, -2.822, -12.674], [-4.531, -12.108, -12.684], [-7.641, -9.1, -12.589], [-6.19, -2.724, -12.594], [-4.546, -9.076, -12.555], [-4.754, -5.905, -12.553], [-1.685, -5.922, -12.554], [-6.157, -7.667, -11.575], [-6.123, -10.888, -11.592], [-3.031, -10.901, -11.558], [-3.069, -7.678, -11.558], [-3.121, -4.591, -11.424], [-6.198, -4.575, -11.42], [-7.672, -10.822, -10.397], [-4.591, -10.801, -10.37], [-4.883, -1.574, -10.37], [-7.689, -7.646, -10.357], [-4.612, -7.634, -10.356], [-1.286, -1.577, -10.352], [-1.566, -4.547, -10.314], [-4.644, -4.545, -10.311], [-7.682, -9.241, -9.319], [-4.609, -9.228, -9.314], [-4.616, -0.016, -9.281], [-1.528, -0.008, -9.272], [-1.545, -6.132, -9.241], [-4.624, -6.128, -9.238], [-4.632, -3.052, -9.205], [-1.556, -3.056, -9.201], [-6.15, -9.237, -8.202], [-3.065, -9.232, -8.204], [-3.076, -0.024, -8.193], [-6.149, 0.002, -8.166], [-6.163, -6.149, -8.158], [-3.082, -6.147, -8.158], [-3.092, -3.05, -8.14], [-6.168, -3.069, -8.122], [-6.153, -10.779, -7.114], [-3.076, -7.704, -7.096], [-3.073, -10.763, -7.1], [-6.155, -7.706, -7.097], [-3.085, -4.61, -7.072], [-3.082, -1.524, -7.064], [-6.163, -4.619, -7.062], [-6.16, -1.522, -7.062], [-4.616, -10.771, -6.003], [-7.69, -10.772, -6.002], [-4.616, -7.702, -5.999], [-7.694, -7.702, -5.998], [-4.621, -4.618, -5.98], [-1.546, -4.618, -5.98], [-4.619, -1.53, -5.977], [-1.542, -1.529, -5.977], [-7.695, -9.237, -4.907], [-1.541, -6.163, -4.903], [-1.54, -3.075, -4.898], [-4.619, -9.237, -4.907], [-4.617, -6.163, -4.904], [-4.618, -3.075, -4.898], [-4.618, 0.009, -4.901], [-1.54, 0.01, -4.902], [-6.157, -12.314, -3.81], [-6.157, -9.236, -3.81], [-6.157, -6.157, -3.81], [-3.079, -12.314, -3.81], [-3.079, -9.236, -3.81], [-3.079, -6.157, -3.81], [-3.079, -3.079, -3.81], [-6.157, -3.079, -3.81], [-6.157, -10.775, -2.721], [-6.157, -7.696, -2.721], [-6.157, -4.618, -2.721], [-3.079, -10.775, -2.721], [-3.079, -7.696, -2.721], [-3.079, -4.618, -2.721], [-3.079, -1.539, -2.721], [-6.157, -1.539, -2.721], [-1.539, -1.539, -1.633], [-4.618, -10.775, -1.633], [-4.618, -7.696, -1.633], [-4.618, -1.539, -1.633], [-7.696, -10.775, -1.633], [-7.696, -7.696, -1.633], [-1.539, -4.618, -1.633], [-4.618, -4.618, -1.633], [-1.539, 0.0, -0.544], [-4.618, -9.236, -0.544], [-4.618, -6.157, -0.544], [-4.618, 0.0, -0.544], [-7.696, -9.236, -0.544], [-1.539, -6.157, -0.544], [-1.539, -3.079, -0.544], [-4.618, -3.079, -0.544], [-6.157, -3.079, 0.544], [-3.079, -12.314, 0.544], [-3.079, -9.236, 0.544], [-3.079, -3.079, 0.544], [-6.157, -12.314, 0.544], [-6.157, -9.236, 0.544], [-6.157, -6.157, 0.544], [-3.079, -6.157, 0.544], [-6.157, -1.539, 1.633], [-3.079, -10.775, 1.633], [-3.079, -7.696, 1.633], [-3.079, -1.539, 1.633], [-6.157, -10.775, 1.633], [-6.157, -7.696, 1.633], [-6.157, -4.618, 1.633], [-3.079, -4.618, 1.633], [-4.618, -4.618, 2.721], [-4.618, -1.539, 2.721], [-7.696, -10.775, 2.721], [-1.539, -4.618, 2.721], [-1.539, -1.539, 2.721], [-4.618, -10.775, 2.721], [-4.618, -7.696, 2.721], [-7.696, -7.696, 2.721], [-4.618, -3.079, 3.81], [-7.696, -12.314, 3.81], [-7.696, -9.236, 3.81], [-1.539, -3.079, 3.81], [-4.618, -12.314, 3.81], [-4.618, -9.236, 3.81], [-4.618, -6.157, 3.81], [-1.539, -6.157, 3.81], [-3.078, -6.159, 4.896], [-3.079, -3.08, 4.896], [-6.157, -12.316, 4.896], [-6.156, -6.158, 4.897], [-6.157, -3.08, 4.897], [-3.078, -12.317, 4.897], [-3.078, -9.236, 4.897], [-6.156, -9.236, 4.897], [-6.156, -10.776, 5.99], [-3.08, -1.541, 5.989], [-3.081, -4.621, 5.989], [-3.077, -10.776, 5.989], [-6.158, -1.542, 5.991], [-3.076, -7.697, 5.992], [-6.158, -4.62, 5.992], [-6.154, -7.696, 5.992], [-4.616, -10.778, 7.074], [-1.542, -4.622, 7.074], [-7.695, -10.78, 7.075], [-7.693, -7.699, 7.075], [-1.542, -1.543, 7.074], [-4.618, -1.544, 7.075], [-4.617, -4.623, 7.078], [-4.613, -7.697, 7.078], [-4.621, -12.318, 8.166], [-7.689, -9.238, 8.167], [-1.546, -3.084, 8.167], [-4.618, -0.006, 8.169], [-4.609, -9.237, 8.168], [-4.621, -3.085, 8.171], [-1.54, -6.16, 8.172], [-4.614, -6.159, 8.182], [-0.004, -0.008, 9.247], [-6.165, -3.085, 9.246], [-6.147, -9.244, 9.248], [-3.068, -9.242, 9.251], [-3.079, -0.006, 9.254], [-6.161, -6.164, 9.256], [-3.084, -3.081, 9.257], [-3.07, -6.16, 9.267], [-6.184, -1.551, 10.335], [-3.063, -10.783, 10.336], [-6.142, -10.778, 10.342], [-6.172, -4.623, 10.344], [-6.144, -7.706, 10.345], [-3.097, -1.543, 10.352], [-3.058, -7.704, 10.357], [-3.082, -4.616, 10.364], [-4.659, -1.545, 11.427], [-4.593, -10.772, 11.428], [-7.681, -10.796, 11.43], [-7.667, -7.778, 11.437], [-1.556, -1.54, 11.443], [-4.606, -7.705, 11.44], [-4.643, -4.626, 11.439], [-1.537, -4.553, 11.448], [-4.642, -3.073, 12.611], [-4.632, -0.006, 12.616], [-4.618, -12.312, 12.616], [-7.677, -6.16, 12.616], [-4.598, -9.257, 12.622], [-4.61, -6.161, 12.633], [-7.68, -9.262, 12.64], [-1.555, -3.065, 12.675], [-6.044, -10.865, 13.651], [-3.247, -1.613, 13.646], [-3.132, -4.637, 13.678], [-3.064, -7.74, 13.691], [-2.953, -10.732, 13.701], [-6.307, -1.433, 13.729], [-6.076, -7.755, 13.735], [-6.127, -4.521, 13.77], [-7.654, -6.168, 14.086], [-7.617, -6.432, 16.227], [-1.976, -3.305, 16.43], [-7.027, -9.579, 16.554], [-2.882, -0.28, 16.561], [-5.071, -2.65, 16.707], [-3.934, -8.866, 16.738], [-4.506, -5.724, 16.732], [-9.076, -11.938, 16.839], [-6.596, -4.629, 18.922], [-1.19, -1.574, 18.989], [-5.924, -7.714, 18.979], [-5.116, -10.795, 18.978], [-3.517, -3.833, 19.27], [-4.297, -0.755, 19.331], [-2.834, -6.925, 19.28], [-8.232, -9.988, 19.364], [-4.928, -5.824, 21.513], [-5.658, -2.774, 21.562], [-4.235, -8.908, 21.516], [-3.399, -11.992, 21.54], [-1.855, -5.006, 21.826], [-2.594, -1.966, 21.892], [-7.336, -8.111, 22.048], [-6.494, -11.212, 21.857]]}, "structure_relaxed_in_r2scan": {"lattice_angstrom": [[-6.157, 0.0, 0.0], [-3.079, -12.314, 0.0], [-0.315, 3.913, 39.761]], "species": ["Sc", "Sc", "Sc", "Sc", "Sc", "Sc", "Sc", "Sc", "C", "Sc", "Sc", "Sc", "Sc", "Sc", "Sc", "Sc", "Sc", "C", "C", "C", "C", "C", "C", "Si", "Si", "Si", "Si", "Si", "Si", "Si", "Si", "C", "C", "C", "C", "C", "C", "C", "C", "Si", "Si", "Si", "Si", "Si", "Si", "Si", "Si", "C", "C", "C", "C", "C", "C", "C", "C", "Si", "Si", "Si", "Si", "Si", "Si", "Si", "Si", "C", "C", "C", "C", "C", "C", "C", "C", "Si", "Si", "Si", "Si", "Si", "Si", "Si", "Si", "C", "C", "C", "C", "C", "C", "C", "C", "Si", "Si", "Si", "Si", "Si", "Si", "Si", "Si", "C", "C", "C", "C", "C", "C", "C", "C", "Si", "Si", "Si", "Si", "Si", "Si", "Si", "Si", "C", "C", "C", "C", "C", "C", "C", "C", "Si", "Si", "Si", "Si", "Si", "Si", "Si", "Si", "C", "C", "C", "C", "C", "C", "C", "C", "Si", "Si", "Si", "Si", "Si", "Si", "Si", "Si", "C", "C", "C", "C", "C", "C", "C", "C", "Si", "Si", "Si", "Si", "Si", "Si", "Si", "Si", "C", "C", "C", "C", "C", "C", "C", "C", "Si", "Si", "Si", "Si", "Si", "Si", "Si", "Si", "C", "C", "C", "C", "C", "C", "C", "C", "Si", "Si", "Si", "Si", "Si", "Si", "Si", "Si", "C", "C", "C", "C", "C", "C", "C", "C", "Sc", "Sc", "Sc", "Sc", "Sc", "Sc", "Sc", "Sc", "C", "Sc", "Sc", "Sc", "Sc", "Sc", "Sc", "Sc", "Sc", "Sc", "Sc", "Sc", "Sc", "Sc", "Sc", "Sc", "Sc", "Sc", "Sc", "Sc", "Sc", "Sc", "Sc", "Sc", "Sc"], "cartesian_positions_angstrom": [[-9.088, -10.895, -15.5], [-4.335, -4.759, -15.581], [-3.283, -7.78, -15.534], [-5.21, -1.671, -15.501], [-7.501, -4.118, -15.332], [-2.24, -0.991, -15.257], [-6.009, -10.205, -15.368], [-6.332, -7.149, -15.31], [-7.204, -12.013, -15.261], [-7.462, -12.154, -13.017], [-3.073, -2.812, -12.632], [-4.446, -12.201, -12.578], [-7.749, -9.044, -12.548], [-6.138, -2.781, -12.696], [-4.645, -9.096, -12.596], [-4.659, -5.907, -12.567], [-1.575, -5.854, -12.567], [-6.165, -7.67, -11.537], [-6.097, -10.856, -11.595], [-3.013, -10.842, -11.583], [-3.092, -7.679, -11.539], [-3.102, -4.62, -11.409], [-6.174, -4.598, -11.414], [-7.65, -10.831, -10.427], [-4.585, -10.778, -10.37], [-4.816, -1.585, -10.401], [-7.693, -7.644, -10.336], [-4.62, -7.645, -10.346], [-1.323, -1.606, -10.356], [-1.55, -4.562, -10.3], [-4.634, -4.563, -10.301], [-7.676, -9.248, -9.314], [-4.6, -9.227, -9.295], [-4.613, -0.018, -9.303], [-1.517, -0.006, -9.295], [-1.545, -6.136, -9.227], [-4.625, -6.139, -9.227], [-4.628, -3.069, -9.204], [-1.537, -3.077, -9.194], [-6.15, -9.244, -8.198], [-3.056, -9.24, -8.198], [-3.073, -0.024, -8.215], [-6.14, -0.001, -8.19], [-6.16, -6.155, -8.149], [-3.084, -6.151, -8.152], [-3.086, -3.063, -8.148], [-6.154, -3.081, -8.123], [-6.151, -10.788, -7.113], [-3.073, -7.708, -7.088], [-3.07, -10.774, -7.098], [-6.155, -7.712, -7.087], [-3.082, -4.614, -7.064], [-3.076, -1.527, -7.076], [-6.159, -4.625, -7.05], [-6.154, -1.525, -7.073], [-4.615, -10.777, -6.006], [-7.689, -10.777, -6.003], [-4.615, -7.707, -5.995], [-7.694, -7.706, -5.993], [-4.617, -4.621, -5.977], [-1.543, -4.62, -5.978], [-4.615, -1.53, -5.987], [-1.538, -1.53, -5.988], [-7.694, -9.241, -4.902], [-1.54, -6.164, -4.898], [-1.54, -3.074, -4.898], [-4.618, -9.242, -4.904], [-4.616, -6.166, -4.898], [-4.617, -3.075, -4.898], [-4.616, 0.006, -4.9], [-1.539, 0.006, -4.9], [-6.157, -12.314, -3.81], [-6.157, -9.236, -3.81], [-6.157, -6.157, -3.81], [-3.079, -12.314, -3.81], [-3.079, -9.236, -3.81], [-3.079, -6.157, -3.81], [-3.079, -3.079, -3.81], [-6.157, -3.079, -3.81], [-6.157, -10.775, -2.721], [-6.157, -7.696, -2.721], [-6.157, -4.618, -2.721], [-3.079, -10.775, -2.721], [-3.079, -7.696, -2.721], [-3.079, -4.618, -2.721], [-3.079, -1.539, -2.721], [-6.157, -1.539, -2.721], [-1.539, -1.539, -1.633], [-4.618, -10.775, -1.633], [-4.618, -7.696, -1.633], [-4.618, -1.539, -1.633], [-7.696, -10.775, -1.633], [-7.696, -7.696, -1.633], [-1.539, -4.618, -1.633], [-4.618, -4.618, -1.633], [-1.539, 0.0, -0.544], [-4.618, -9.236, -0.544], [-4.618, -6.157, -0.544], [-4.618, 0.0, -0.544], [-7.696, -9.236, -0.544], [-1.539, -6.157, -0.544], [-1.539, -3.079, -0.544], [-4.618, -3.079, -0.544], [-6.157, -3.079, 0.544], [-3.079, -12.314, 0.544], [-3.079, -9.236, 0.544], [-3.079, -3.079, 0.544], [-6.157, -12.314, 0.544], [-6.157, -9.236, 0.544], [-6.157, -6.157, 0.544], [-3.079, -6.157, 0.544], [-6.157, -1.539, 1.633], [-3.079, -10.775, 1.633], [-3.079, -7.696, 1.633], [-3.079, -1.539, 1.633], [-6.157, -10.775, 1.633], [-6.157, -7.696, 1.633], [-6.157, -4.618, 1.633], [-3.079, -4.618, 1.633], [-4.618, -4.618, 2.721], [-4.618, -1.539, 2.721], [-7.696, -10.775, 2.721], [-1.539, -4.618, 2.721], [-1.539, -1.539, 2.721], [-4.618, -10.775, 2.721], [-4.618, -7.696, 2.721], [-7.696, -7.696, 2.721], [-4.618, -3.079, 3.81], [-7.696, -12.314, 3.81], [-7.696, -9.236, 3.81], [-1.539, -3.079, 3.81], [-4.618, -12.314, 3.81], [-4.618, -9.236, 3.81], [-4.618, -6.157, 3.81], [-1.539, -6.157, 3.81], [-3.079, -6.157, 4.899], [-3.079, -3.08, 4.899], [-6.157, -12.314, 4.899], [-6.157, -6.157, 4.9], [-6.157, -3.08, 4.9], [-3.078, -12.315, 4.899], [-3.078, -9.235, 4.899], [-6.157, -9.235, 4.9], [-6.156, -10.775, 5.99], [-3.08, -1.54, 5.99], [-3.08, -4.619, 5.991], [-3.077, -10.775, 5.99], [-6.158, -1.54, 5.991], [-3.078, -7.696, 5.991], [-6.157, -4.619, 5.992], [-6.155, -7.695, 5.992], [-4.616, -10.774, 7.079], [-1.541, -4.619, 7.08], [-7.695, -10.775, 7.079], [-7.695, -7.696, 7.079], [-1.541, -1.54, 7.078], [-4.619, -1.541, 7.08], [-4.618, -4.62, 7.084], [-4.615, -7.694, 7.083], [-4.618, -12.314, 8.167], [-7.691, -9.235, 8.169], [-1.546, -3.079, 8.169], [-4.618, -0.002, 8.17], [-4.611, -9.234, 8.171], [-4.622, -3.08, 8.173], [-1.539, -6.158, 8.172], [-4.615, -6.157, 8.182], [-0.002, -0.001, 9.255], [-6.166, -3.082, 9.254], [-6.15, -9.237, 9.256], [-3.07, -9.233, 9.258], [-3.077, 0.0, 9.256], [-6.162, -6.16, 9.263], [-3.084, -3.079, 9.263], [-3.07, -6.154, 9.272], [-6.182, -1.544, 10.34], [-3.06, -10.775, 10.339], [-6.14, -10.775, 10.34], [-6.177, -4.619, 10.344], [-6.145, -7.702, 10.35], [-3.097, -1.536, 10.346], [-3.056, -7.697, 10.357], [-3.082, -4.612, 10.362], [-4.651, -1.537, 11.431], [-4.593, -10.766, 11.434], [-7.675, -10.788, 11.436], [-7.668, -7.755, 11.461], [-1.563, -1.535, 11.444], [-4.602, -7.696, 11.449], [-4.647, -4.622, 11.441], [-1.54, -4.56, 11.469], [-4.621, -3.07, 12.598], [-4.632, -0.004, 12.607], [-4.618, -12.302, 12.604], [-7.683, -6.156, 12.619], [-4.608, -9.252, 12.619], [-4.606, -6.158, 12.626], [-7.679, -9.261, 12.637], [-1.534, -3.061, 12.659], [-5.964, -10.807, 13.69], [-3.325, -1.603, 13.684], [-3.181, -4.706, 13.69], [-3.016, -7.788, 13.721], [-2.866, -10.772, 13.729], [-6.397, -1.429, 13.743], [-6.024, -7.677, 13.767], [-6.161, -4.462, 13.809], [-7.643, -6.151, 14.098], [-7.683, -6.399, 16.216], [-2.026, -3.205, 16.434], [-7.192, -9.547, 16.593], [-2.965, -0.221, 16.595], [-5.114, -2.652, 16.681], [-4.102, -8.887, 16.702], [-4.589, -5.742, 16.728], [-9.203, -11.921, 16.859], [-6.57, -4.606, 18.904], [-1.157, -1.554, 19.073], [-5.956, -7.706, 19.088], [-5.152, -10.784, 19.084], [-3.51, -3.834, 19.25], [-4.299, -0.758, 19.358], [-2.85, -6.959, 19.21], [-8.306, -10.016, 19.445], [-4.786, -5.809, 21.542], [-5.533, -2.772, 21.606], [-4.274, -8.909, 21.633], [-3.385, -11.995, 21.653], [-1.762, -4.996, 21.741], [-2.528, -1.966, 21.899], [-7.382, -8.103, 22.121], [-6.488, -11.224, 21.931]]}}], "notes_on_the_results": {"notes": ["in all of its cells the two crystals have mixed, so the interface isn't abrupt: the barrier there is that of the mixed layer found, and not of the contact's own crystal and face, and the interface energy includes the heat of that reaction, as far as this thin cell and short search let it go", "the search could add or remove atoms at the chemical potentials given, as if from a reservoir, and the interface energy includes what that gained; had the two crystals been their only source, with pure elements left over, the same cells would give 0.43 J/m², or less if those elements reacted in turn"]}, "run_times": ["structure search with the learned potential PET-MAD, 3 runs (153 to 232 atoms): 710 to 921 s each on 16 vCPUs (AMD EPYC).", "r²SCAN relaxation in our DFT code, 2 runs (153 to 232 atoms): 509 to 706 s each on 16 vCPUs (AMD EPYC).", "r²SCAN single point in our DFT code (153 atoms): 828 s on 16 vCPUs (Intel Xeon).", "r²SCAN single point in our DFT code (232 atoms): 142 s on 16 vCPUs (AMD EPYC)."]}